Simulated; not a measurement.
{"material": "amorphous SiO₂/largely crystalline HfO₂ with an oxide layer of 50% Dy and 50% Sn", "family": "dipole layers between amorphous silica and largely crystalline hafnia", "design": {"dopant": "Sn", "codopant": "Dy", "share": 50}, "added_cations_1e14_per_cm2": {"Dy": 3.63, "Sn": 3.63}, "method": "Learned potentials made this structure. NEP89 quenched the two films, and PET-MAD relaxed them, and then, with every mass set to 25 u, melted the middle of the stack at 5000 K, held it at 3200 K for 4.5 ps, cooled it to 1400 K in 9 ps and then to 100 K, and relaxed it. r²SCAN in our DFT code at 500 eV (PAW, Γ point, dipole correction) then relaxed it for up to 12 steps, towards 0.12 eV/Å. Atoms tagged 0 stayed where the potentials put them, and those tagged 2 moved as one body. The undoped stacks' and crystalline oxides' values were calculated beforehand in our DFT code, with the same PAW files. A threshold shift is the vacuum step of a blank, which is the same stack with a layer of HfO₂, less this stack's. The learned potential is poor for open 4f shells, so it melted Y in place of Dy, and only the DFT relaxation tells the two apart. There Dy is trivalent, with its 4f electrons held in the core, so their levels are left out of the gap.", "check_against_measurements": "This method missed its check: for six elements, differences between mean shifts were 0.32 V off, where 0.25 was allowed and predicting no change gives 0.44. That supports a large change's direction, and not its size. The other quantities are unchecked. Measured with Dy alone, in other stacks: about −0.25 V from a 1 nm cap, of which an unknown share reached the interface (Van Elshocht et al., Journal of Vacuum Science and Technology B 27, 209, 2009). No measured shift was compared for Sn.", "limits": "There is no silicon channel, gate metal or fixed charge, and the layer was put at the interface by hand. The potentials have no explicit long-range electrostatics. PET-MAD's energies favour large dipoles more than r²SCAN's do, so it probably exaggerates differences between layers. The slab's free faces can set its gap. The melt's height is fixed by an assumed volume for each oxide, which the added thickness mostly repeats.", "note": "This is one small glass. Its step scatters from glass to glass by 0.6 to 1.2 V, depending on the layer, so only the mean of many is a prediction. A state's shares are as our DFT code divides it among the atoms, and another division would give other shares.", "caution": "Some of these results are doubtful; see the notes after them.", "zero_of_the_shifts": "The blank only adds HfO₂ to HfO₂, which should shift nothing, yet its vacuum step lies 0.26 ± 0.05 V from that of the stack with no layer, for an unknown cause. So the zero of these shifts is unsure by about that much, and those from the blank were mostly more negative than the measured ones. This layer's mean shift is negative from the blank and positive from the stack with no layer, so the calculation doesn't show which way it moves a threshold.", "threshold_shift_of_all_cells_V": {"mean": -0.231, "standard_error": 0.069, "cells": 121, "mean_from_the_stack_with_no_layer": 0.03}, "r2SCAN": {"vacuum_step_hafnia_less_silica_eV": -1.686, "slab_gap_eV": 3.515, "highest_filled_state_shares": {"Si": 0.02, "O": 0.95, "Hf": 0.01, "Dy": 0.01, "Sn": 0.0}, "lowest_empty_state_shares": {"Si": 0.04, "O": 0.59, "Hf": 0.02, "Dy": 0.01, "Sn": 0.34}, "threshold_shift_V": -0.406, "largest_force_left_eV_per_angstrom": 0.038, "dopants": {"Dy": {"effective_coordination_number": 5.66, "oxygen_bond_angstrom": 2.284, "share_of_its_oxygens_on_Si": 0.3, "share_of_its_oxygens_on_Hf": 0.6}, "Sn": {"effective_coordination_number": 4.9, "oxygen_bond_angstrom": 2.011, "share_of_its_oxygens_on_Si": 0.39, "share_of_its_oxygens_on_Hf": 0.44}}, "Si_O_Si_bridges": 43, "oxygens_on_one_Si": 10, "O_O_bonds": 0}, "structure_from_the_learned_potentials": {"cell_angstrom": [10.5, 10.5, 29.0], "elements": "Si O Si Si Si O O O O Si O O Si O O O O O Si O O Si O O Si Si O Si O Si O O O O Si O O Si O Si O O O Si Si O Si Si Si O Si O O O Si O O O O O O O O Si O O O O O Si O O O Hf Hf Hf Hf Hf Hf O Hf O Hf O O O O O Hf Hf O O O O Hf O O O Hf O O O O O Hf O O O O Hf Hf Hf Hf O O O O O O O O Hf O Hf O O O Hf O O O O Hf O O O O Hf O Hf O O Hf O O Dy Sn Sn O O Dy O O O O O Dy O Sn O Dy O O O O Sn", "tags": "1111011000111011111000110010011000100100011110010011110001100100001101111212212111112121222112222111121212112122121122111121122111221122222212221111111111111111111111", "positions_angstrom": [[7.95, 9.5, 13.111], [9.014, 10.168, 12.078], [5.813, 8.882, 10.954], [2.174, 7.108, 9.331], [8.864, 7.868, 6.232], [10.253, 1.965, 11.596], [1.101, 5.904, 9.776], [5.533, 2.681, 6.569], [7.373, 4.471, 5.929], [2.384, 2.802, 8.785], [10.352, 3.933, 15.054], [9.344, 4.006, 10.197], [5.006, 3.439, 11.016], [10.433, 10.126, 8.46], [4.957, 10.101, 10.313], [8.704, 1.06, 9.718], [9.581, 7.72, 10.014], [3.153, 1.542, 9.495], [8.15, 7.476, 9.296], [9.747, 3.645, 5.28], [7.304, 3.575, 8.373], [9.928, 2.061, 5.66], [5.94, 3.704, 12.308], [10.242, 6.458, 12.194], [4.35, 5.27, 8.689], [6.373, 3.944, 7.08], [1.723, 7.935, 10.725], [0.784, 9.171, 7.448], [3.167, 4.187, 8.57], [2.54, 3.923, 12.672], [1.1, 4.094, 11.954], [6.188, 0.344, 5.55], [8.029, 0.079, 7.396], [1.421, 7.861, 8.134], [0.179, 3.34, 10.856], [2.064, 2.247, 7.322], [4.922, 0.519, 7.903], [7.334, 3.153, 12.934], [10.311, 8.581, 6.311], [8.949, 4.845, 6.062], [3.718, 6.763, 8.769], [8.53, 8.054, 13.604], [6.519, 9.371, 12.341], [8.514, 4.544, 8.931], [4.652, 0.934, 9.453], [1.906, 10.106, 6.765], [2.13, 1.106, 6.188], [8.921, 1.107, 11.334], [5.07, 1.144, 6.403], [5.334, 5.141, 7.421], [0.882, 2.709, 15.01], [4.811, 7.659, 11.279], [5.495, 2.177, 10.113], [7.789, 5.902, 9.465], [7.746, 10.481, 5.79], [3.649, 1.097, 5.605], [9.071, 6.394, 5.557], [7.242, 2.877, 14.54], [8.484, 4.256, 12.693], [9.815, 1.931, 7.29], [0.899, 1.515, 5.19], [6.435, 6.478, 13.629], [9.45, 4.824, 7.619], [9.256, 0.728, 8.228], [8.181, 7.773, 7.717], [7.981, 8.925, 5.35], [5.03, 4.815, 10.123], [7.67, 1.823, 12.079], [8.751, 1.072, 5.073], [0.321, 6.996, 10.81], [7.0, 8.393, 9.956], [1.026, 2.992, 9.555], [3.568, 7.906, 14.134], [7.115, 9.242, 23.498], [5.356, 7.748, 18.499], [8.865, 6.658, 22.399], [5.362, 1.407, 22.396], [3.669, 5.025, 19.791], [5.363, 6.656, 22.4], [5.296, 2.28, 16.522], [7.251, 5.192, 19.644], [3.525, 8.893, 18.091], [8.931, 2.428, 18.618], [7.264, 6.784, 18.187], [1.862, 0.037, 23.867], [5.306, 9.127, 20.042], [0.118, 5.25, 21.92], [1.863, 6.381, 20.321], [0.114, 9.245, 23.499], [1.863, 6.657, 22.403], [0.11, 10.499, 21.915], [1.841, 1.155, 20.219], [7.039, 1.467, 18.464], [3.611, 10.494, 21.912], [0.114, 3.993, 23.501], [7.114, 2.52, 22.109], [1.861, 2.843, 23.924], [5.458, 6.415, 20.179], [0.1, 5.008, 19.828], [3.478, 1.112, 18.182], [8.933, 6.451, 20.192], [8.865, 8.094, 23.926], [0.114, 1.055, 18.272], [5.363, 0.035, 23.869], [7.007, 10.328, 19.71], [0.114, 7.775, 22.108], [5.579, 3.976, 19.693], [1.858, 3.916, 20.087], [8.861, 0.036, 23.873], [3.583, 10.275, 19.781], [8.865, 1.407, 22.398], [3.614, 9.243, 23.497], [0.136, 10.263, 19.829], [1.863, 8.097, 23.927], [5.218, 1.157, 20.211], [3.578, 6.442, 18.385], [7.115, 10.493, 21.913], [3.613, 7.769, 22.111], [0.239, 6.425, 18.295], [8.775, 9.197, 19.691], [8.791, 3.904, 20.096], [5.132, 2.406, 18.504], [0.113, 2.527, 22.106], [3.755, 8.82, 15.822], [0.327, 1.274, 14.617], [7.114, 7.77, 22.11], [8.86, 5.285, 23.87], [1.922, 7.657, 18.777], [8.906, 1.121, 20.254], [1.929, 9.098, 20.198], [5.364, 2.843, 23.923], [3.61, 5.242, 21.917], [1.794, 2.515, 18.576], [3.253, 5.319, 12.996], [7.111, 5.244, 21.915], [3.612, 2.52, 22.109], [5.361, 5.284, 23.873], [3.612, 3.992, 23.5], [8.865, 2.844, 23.926], [1.861, 1.409, 22.395], [2.155, 10.035, 15.923], [5.364, 8.094, 23.923], [7.114, 3.991, 23.498], [1.863, 5.286, 23.88], [8.39, 5.78, 15.243], [7.26, 7.692, 15.63], [9.139, 7.714, 18.379], [8.553, 6.114, 13.224], [8.992, 8.596, 16.584], [0.432, 8.977, 18.208], [10.486, 10.409, 16.255], [3.508, 3.648, 18.283], [8.806, 1.894, 16.57], [7.725, 10.124, 14.582], [7.803, 4.082, 17.743], [1.673, 2.499, 16.46], [3.456, 1.455, 15.716], [4.891, 10.321, 15.405], [8.513, 3.835, 15.828], [2.277, 3.039, 14.065], [6.838, 0.761, 16.192], [3.539, 3.117, 11.665], [5.238, 7.547, 16.448], [0.084, 3.624, 18.318], [6.57, 9.467, 17.868], [4.592, 6.738, 12.989]]}, "structure_after_r2SCAN": {"cell_angstrom": [10.5, 10.5, 29.0], "elements": "Si O Si Si Si O O O O Si O O Si O O O O O Si O O Si O O Si Si O Si O Si O O O O Si O O Si O Si O O O Si Si O Si Si Si O Si O O O Si O O O O O O O O Si O O O O O Si O O O Hf Hf Hf Hf Hf Hf O Hf O Hf O O O O O Hf Hf O O O O Hf O O O Hf O O O O O Hf O O O O Hf Hf Hf Hf O O O O O O O O Hf O Hf O O O Hf O O O O Hf O O O O Hf O Hf O O Hf O O Dy Sn Sn O O Dy O O O O O Dy O Sn O Dy O O O O Sn", "tags": "1111011000111011111000110010011000100100011110010011110001100100001101111212212111112121222112222111121212112122121122111121122111221122222212221111111111111111111111", "positions_angstrom": [[7.964, 9.642, 13.049], [9.028, 10.262, 12.002], [5.843, 8.954, 10.922], [2.187, 7.12, 9.326], [8.864, 7.868, 6.232], [10.29, 2.036, 11.59], [1.106, 5.934, 9.782], [5.533, 2.681, 6.569], [7.373, 4.471, 5.929], [2.384, 2.802, 8.785], [10.517, 4.255, 14.966], [9.351, 4.028, 10.18], [5.032, 3.498, 10.992], [10.433, 10.126, 8.46], [4.977, 10.161, 10.301], [8.712, 1.133, 9.693], [9.594, 7.749, 10.003], [3.149, 1.549, 9.505], [8.163, 7.492, 9.293], [9.747, 3.645, 5.28], [7.304, 3.575, 8.373], [9.928, 2.061, 5.66], [5.914, 3.707, 12.337], [10.275, 6.556, 12.198], [4.35, 5.27, 8.689], [6.373, 3.944, 7.08], [1.754, 7.974, 10.702], [0.784, 9.171, 7.448], [3.167, 4.187, 8.57], [2.581, 4.126, 12.568], [1.102, 4.194, 11.925], [6.188, 0.344, 5.55], [8.029, 0.079, 7.396], [1.421, 7.861, 8.134], [0.2, 3.404, 10.838], [2.064, 2.247, 7.322], [4.922, 0.519, 7.903], [7.382, 3.274, 12.884], [10.311, 8.581, 6.311], [8.949, 4.845, 6.062], [3.718, 6.763, 8.769], [8.57, 8.21, 13.521], [6.527, 9.472, 12.308], [8.508, 4.557, 8.924], [4.656, 0.976, 9.441], [1.906, 10.106, 6.765], [2.13, 1.106, 6.188], [8.952, 1.209, 11.296], [5.07, 1.144, 6.403], [5.334, 5.141, 7.421], [1.041, 3.024, 14.936], [4.831, 7.745, 11.238], [5.494, 2.227, 10.091], [7.798, 5.92, 9.476], [7.746, 10.481, 5.79], [3.649, 1.097, 5.605], [9.071, 6.394, 5.557], [7.431, 3.032, 14.497], [8.456, 4.429, 12.584], [9.815, 1.931, 7.29], [0.899, 1.515, 5.19], [6.474, 6.591, 13.554], [9.45, 4.824, 7.619], [9.256, 0.728, 8.228], [8.181, 7.773, 7.717], [7.981, 8.925, 5.35], [5.09, 4.86, 10.098], [7.714, 1.94, 12.044], [8.751, 1.072, 5.073], [0.347, 7.053, 10.799], [7.034, 8.435, 9.951], [1.031, 3.019, 9.545], [3.715, 8.149, 14.147], [7.402, 9.763, 23.405], [5.633, 8.249, 18.416], [9.152, 7.179, 22.306], [5.649, 1.928, 22.303], [3.949, 5.514, 19.688], [5.65, 7.177, 22.307], [5.57, 2.689, 16.432], [7.519, 5.672, 19.548], [3.819, 9.388, 18.008], [9.2, 2.897, 18.543], [7.552, 7.251, 18.08], [2.148, 0.558, 23.774], [5.581, 9.631, 19.968], [0.405, 5.771, 21.827], [2.152, 6.884, 20.229], [0.401, 9.766, 23.406], [2.15, 7.178, 22.31], [0.397, 11.02, 21.822], [2.127, 1.66, 20.13], [7.309, 1.93, 18.395], [3.898, 11.015, 21.819], [0.401, 4.514, 23.408], [7.402, 3.041, 22.016], [2.148, 3.364, 23.831], [5.745, 6.921, 20.085], [0.39, 5.497, 19.734], [3.759, 1.603, 18.08], [9.215, 6.961, 20.094], [9.152, 8.615, 23.833], [0.382, 1.524, 18.215], [5.65, 0.556, 23.776], [7.279, 10.824, 19.641], [0.402, 8.296, 22.016], [5.849, 4.484, 19.584], [2.145, 4.417, 19.988], [9.148, 0.557, 23.78], [3.868, 10.782, 19.693], [9.152, 1.928, 22.305], [3.901, 9.764, 23.404], [0.418, 10.757, 19.765], [2.15, 8.618, 23.834], [5.482, 1.674, 20.119], [3.86, 6.927, 18.29], [7.402, 11.014, 21.82], [3.9, 8.29, 22.018], [0.535, 6.905, 18.214], [9.041, 9.703, 19.602], [9.062, 4.414, 19.996], [5.422, 2.9, 18.394], [0.4, 3.048, 22.013], [4.007, 9.245, 15.722], [0.456, 1.609, 14.534], [7.401, 8.29, 22.016], [9.147, 5.806, 23.777], [2.215, 8.155, 18.699], [9.193, 1.625, 20.182], [2.227, 9.597, 20.115], [5.65, 3.364, 23.83], [3.897, 5.763, 21.824], [2.068, 2.997, 18.487], [3.256, 5.553, 12.818], [7.398, 5.764, 21.822], [3.9, 3.041, 22.016], [5.648, 5.805, 23.78], [3.899, 4.512, 23.407], [9.152, 3.365, 23.833], [2.148, 1.93, 22.302], [2.42, 10.466, 15.878], [5.651, 8.615, 23.83], [7.401, 4.512, 23.405], [2.15, 5.807, 23.786], [8.504, 6.026, 15.128], [7.565, 8.018, 15.616], [9.425, 8.189, 18.327], [8.518, 6.285, 13.111], [9.282, 9.014, 16.516], [0.693, 9.444, 18.174], [10.778, 10.824, 16.236], [3.778, 4.133, 18.173], [9.053, 2.259, 16.523], [7.764, 10.267, 14.519], [8.021, 4.491, 17.647], [1.839, 2.836, 16.384], [3.706, 1.898, 15.649], [5.097, 10.762, 15.275], [8.678, 4.126, 15.723], [2.438, 3.323, 14.014], [7.073, 1.101, 16.11], [3.53, 3.259, 11.576], [5.53, 8.047, 16.375], [0.355, 4.098, 18.245], [6.852, 9.941, 17.805], [4.634, 6.918, 12.981]]}, "notes_on_the_results": {"known_limit": "Where our DFT code holds a lanthanide's 4f shell in the core, it uses pslibrary's PAW files with an added f projector. That projector was set by agreement with VASP, so a repeat in VASP isn't wholly independent. "}, "run_times": ["melt and quench of 2 cells with the learned potential PET-MAD, 64 runs (166 atoms): 2,540 to 7,335 s each on 4 vCPUs (AMD EPYC, Intel Xeon).", "r²SCAN relaxation in our DFT code, 127 runs (166 atoms): 110 to 2,167 s each on 16 vCPUs (AMD EPYC, Intel Xeon).", "HSE06 single point in our DFT code, 3 runs (166 atoms): 571 to 743 s each on 16 vCPUs (AMD EPYC)."]}